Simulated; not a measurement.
{"formula": "Ti5Mn4Cu", "space_group": "P4/mmm", "property": "relaxed structure and formation energy", "method": {"name": "r²SCAN", "program": "dft", "known_error": "On magnetic metals in our tests, it missed measured formation enthalpies by 0.08 eV per atom and volumes by 2% on average. Its competing phases and elements may have used any of our builds. Put on one zero, their energies agreed within 0.13 meV per atom in nine of ten, but about one magnetic run in fifty ended in another state."}, "notes": ["A learned potential took the relaxation's first steps, and DFT finished it. No distortion of lower symmetry was looked for, except any that an order of spins or orbitals brings, so the crystal may be unstable against one.", "The hull is built from a list of measured and predicted phases of these elements, in the same method. Most of those were relaxed by a learned potential and then loosely by DFT, which in a few left the potential's cell as it was.", "In our tests the cohesive energies of 22 transition metals missed by 0.4 eV per atom on average, and a compound carries its elements' errors in proportion.", "The states at the Fermi level are averaged over about 0.1 eV.", "A label such as Ti1 counts that element's sites, in the structure's order.", "The formation energy is relative to ω-Ti (lower in r²SCAN than its usual form), antiferromagnetic δ-Mn (lower in r²SCAN than its usual form) and fcc Cu.", "Our list of phases has no other structure of this formula, so none was compared.", "r²SCAN can give a metal moments that are too large, or that the real one lacks, and can choose the wrong order."], "caution": "Some of these results are doubtful; see the notes after them.", "structure": {"cell": {"a": 3.016, "c": 15.096}, "sites": [["Ti", "1a", 0, 0, 0], ["Ti", "2g", 0, 0, 0.2055], ["Ti", "2g", 0, 0, 0.3936], ["Mn", "2h", 0.5, 0.5, 0.1002], ["Mn", "2h", 0.5, 0.5, 0.3029], ["Cu", "1d", 0.5, 0.5, 0.5]], "relaxed_in": "r²SCAN", "before_relaxation": {"source": "a calculated one from the Open Quantum Materials Database", "space_group": "P4/mmm", "cell": {"a": 2.989, "c": 14.986}, "sites": [["Ti", "1a", 0, 0, 0], ["Ti", "2g", 0, 0, 0.198], ["Ti", "2g", 0, 0, 0.389], ["Mn", "2h", 0.5, 0.5, 0.0989], ["Mn", "2h", 0.5, 0.5, 0.3002], ["Cu", "1d", 0.5, 0.5, 0.5]]}}, "values": {"formation_energy_eV_per_atom": -0.121, "energy_above_hull_meV_per_atom": 10, "cohesive_energy_eV_per_atom": 4.14, "band_gap_eV": 0.0, "states_at_fermi_level_per_eV_per_atom": 0.93, "unenhanced_sommerfeld_coefficient_mJ_per_K2_per_mol_of_atoms": 2.19, "density_g_per_cm3": 6.32, "volume_Å3_per_atom": 13.73, "magnetic_order": "antiferromagnetic", "kind_of_order_is_decided_in_this_method": false, "net_moment_μB_per_formula_unit": 0.0, "dimensions_of_bonding": 3, "is_polar": false, "nearest_neighbours_Å": {"Ti–Mn": 2.53, "Ti–Cu": 2.67}, "neighbours": {"Ti1": "8 Mn at 2.61 Å and 6 Ti (4 at 3.02 and 2 at 3.10 Å)", "Ti2": "8 Mn (4 at 2.59 and 4 at 2.66 Å) and 6 Ti (1 at 2.84, 4 at 3.02 and 1 at 3.10 Å)", "Ti3": "4 Mn at 2.53 Å, 4 Cu at 2.67 Å and 6 Ti (1 at 2.84, 4 at 3.02 and 1 at 3.21 Å)", "Mn1": "8 Ti (4 at 2.61 and 4 at 2.66 Å) and 6 Mn (5 at 3.02 and 1 at 3.06 Å)", "Mn2": "8 Ti (4 at 2.53 and 4 at 2.59 Å), 1 Cu at 2.97 Å and 5 Mn (4 at 3.02 and 1 at 3.06 Å)", "Cu": "8 Ti at 2.67 Å, 2 Mn at 2.97 Å and 4 Cu at 3.02 Å"}, "lowest_mixture_of_other_formulas": [{"formula": "TiMn", "space_group": "Pm-3m", "share_of_atoms": 0.733, "formation_energy_eV_per_atom": -0.124, "structure_is_by_analogy": true}, {"formula": "Ti2MnCu2", "space_group": "I4/mmm", "share_of_atoms": 0.167, "formation_energy_eV_per_atom": -0.175, "structure_is_from": "our own calculations"}, {"formula": "Ti2Cu", "space_group": "I4/mmm", "share_of_atoms": 0.1, "formation_energy_eV_per_atom": -0.117, "structure_is_from": "the Materials Project"}], "energy_above_that_mixture_meV_per_atom": 10}, "notes_on_the_results": {"notes": ["The relaxed crystal is itself among the listed phases, one from OQMD.", "The magnetic order is undecided, since the lowest states are too close to rank with confidence."]}, "run_times": {"relaxation_and_ground_state": ["The learned potential PET-OMat, first guess at the structure, which DFT may not use (10 atoms): 8 s on 4 vCPUs (AMD EPYC).", "r²SCAN single point, 4 runs (spin-polarised): from 26 s (10 atoms, 64 k-points) to 1.7 min (20 atoms, 128 k-points, light settings) on 4 vCPUs (AMD EPYC), summing to 4.5 min.", "r²SCAN relaxation, 5 runs (spin-polarised): from 29 s (10 atoms, 288 k-points, 9 steps) to 77 s (10 atoms, 676 k-points, 12 steps) on 16 vCPUs (AMD EPYC), summing to 4.2 min.", "r²SCAN relaxation (10 atoms, 288 k-points, 6 steps): 36 s on 4 vCPUs (AMD EPYC).", "r²SCAN single point, 21 runs (light settings): from 10 s (10 atoms, 256 k-points) to 2.0 min (20 atoms, 128 k-points, spin-polarised) on 4 vCPUs (AMD EPYC), summing to 14 min.", "r²SCAN single point, 17 runs (spin-polarised): from 12 s (10 atoms, 676 k-points) to 39 s (20 atoms, 128 k-points, light settings) on 16 vCPUs (AMD EPYC), summing to 8.4 min.", "r²SCAN single point with band energies (20 atoms, 338 k-points, bands at 126 k-points, spin-polarised): 62 s on 16 vCPUs (AMD EPYC).", "Together these used 4.9 vCPU-hours."]}}